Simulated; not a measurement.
{"formula": "HfZr9Al2", "space_group": "P4/mmm", "property": "Bader charges", "method": {"name": "r²SCAN, with Bader's analysis of the density", "program": "our DFT code", "known_error": "In our tests on over 100 crystals, our DFT code's and VASP's mean charges of an element differed by 0.01 e in the median, and by about 0.3 e at most, in perchlorates, where our DFT code's match a calculation with all the electrons."}, "notes": ["Sites are numbered by element in the order of the structure's list, and are given only where an element's atoms differ by 0.05 e or more.", "A Bader charge is not an oxidation state: in a salt it's usually smaller, and in an alloy it also counts how the atoms share the space.", "Our own script averages the atoms' charges, and gives any maximum of the density on a bond between two like atoms of a non-metal or metalloid to those atoms.", "Electrons between the atoms, as in an electride, count as an atom's unless the density has a maximum there.", "The values leave out spin–orbit coupling."], "values": {"mean_charges_e": {"Hf": -0.38, "Zr": 0.33, "Al": -1.28}, "charges_of_unlike_sites_e": {"Zr1": 0.38, "Zr2": 0.45, "Zr3": 0.3, "Zr4": 0.27}, "mean_basin_volumes_Å3": {"Hf": 25.1, "Zr": 20.7, "Al": 25.0}}, "structure": {"cell": {"a": 4.429, "c": 13.318}, "sites": [["Hf", "1a", 0, 0, 0], ["Zr", "1c", 0.5, 0.5, 0], ["Zr", "2e", 0, 0.5, 0.5], ["Zr", "2h", 0.5, 0.5, 0.3388], ["Zr", "4i", 0, 0.5, 0.1726], ["Al", "2g", 0, 0, 0.3365]], "relaxed_in": "r²SCAN", "starting_structure": "a calculated one from the Alexandria database"}, "ground_state": {"method": "r²SCAN", "program": "our DFT code", "energy_above_hull_meV_per_atom": 43, "magnetic_order": "none"}, "run_times": {"this_property": ["Our DFT code, r²SCAN single point with Bader charges (12 atoms, 384 k-points): 31 s on 4 vCPUs (AMD EPYC)."]}}